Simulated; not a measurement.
{"formula": "Sc5Sn3", "space_group": "P6_3/mcm", "property": "relaxed structure and ground state", "method": {"name": "PBE0", "program": "dft", "in_general": "The crystal is relaxed with density functional theory in a plane-wave PAW code, using PBE0, a hybrid functional with a quarter of exact exchange, with spin. DFT starts from a learned potential's guess (PET-MAD or PET-OMat) where that lies near the starting structure, and from the starting structure too where the guess goes far. A few collinear magnetic orders are tried wherever a moment survives, and the relaxation keeps the starting symmetry unless such an order lowers it. All this is at 0 K, for perfectly ordered crystals, without zero-point energy, spin–orbit coupling, a Hubbard U or long-range dispersion forces. Here r²SCAN relaxes each crystal first and searches its magnetic orders. PBE0 then relaxes it again on a coarser k-mesh, and its energy is corrected to the usual mesh by the change that r²SCAN shows between the two. In HSE06, where we tested it, that leaves an error of about 2 meV per atom in an insulator, and up to 20 in a metal. Where both functionals give a crystal no moments and a gap of over 0.15 eV, and r²SCAN shows that the coarser mesh displaces its structure, that is corrected in the same way."}, "notes": ["PBE0 began from r²SCAN's result, and ran on a coarser k-mesh. Its energy is corrected to the usual mesh by the change that r²SCAN shows between the two, which in a metal leaves it uncertain by 5 to 20 meV per atom."], "values": {"volume_Å3_per_atom": 23.23, "density_g_per_cm3": 5.19, "formation_energy_eV_per_atom": -0.751, "band_gap_eV": 0.0, "magnetic_order": "none"}, "structure": {"cell": {"a": 8.4, "c": 6.082}, "sites": [["Sc", "4d", "1/3", "2/3", 0], ["Sc", "6g", 0.2363, 0, 0.25], ["Sn", "6g", 0.6056, 0, 0.25]], "relaxed_in": "PBE0", "starting_structure": "a measured one from the Crystallography Open Database", "before_relaxation": {"space_group": "P6_3/mcm", "cell": {"a": 8.35, "c": 6.055}, "sites": [["Sc", "4d", "1/3", "2/3", 0], ["Sc", "6g", 0.2376, 0, 0.25], ["Sn", "6g", 0.6049, 0, 0.25]]}}, "measured": ["Measured at an unlisted temperature: a = 8.350 Å and c = 6.055 Å (Derkach et al., Zeitschrift für Kristallographie - New Crystal Structures 212, 290, 1997; COD 8104090). The relaxed volume is 1.6% larger. In the measured cell, the relaxed fractional coordinates put every atom within 0.02 Å of its measured place."], "notes_on_the_results": {"notes": ["Relaxed Sc₅Sn₃: space group P6_3/mcm, 16 atoms in the primitive cell, 23.23 Å³ per atom, 5.19 g/cm³", "Neighbours: Sc1 has 6 Sn at 3.00 Å and 8 Sc (2 at 3.04 and 6 at 3.62 Å). Sc2 has 5 Sn (2 at 2.89, 1 at 3.10 and 2 at 3.32 Å) and 10 Sc (2 at 3.44, 4 at 3.62 and 4 at 3.63 Å). Sn has 9 Sc at 2.89 to 3.32 Å and 2 Sn at 3.52 Å.", "Formation energy: −0.751 eV per atom, from hcp Sc (space group P6_3/mmc, ferromagnetic in the lowest state that our search found in PBE0, unlike the real metal) and grey Sn (space group Fd-3m).", "Magnetism: no moments. No lower state with moments came from a search in r²SCAN.", "r²SCAN had relaxed the crystal to 23.41 Å³ per atom.", "Band gap (PBE0): none, so it is a metal."]}, "run_times": {"this_calculation": ["r²SCAN single point, 10 runs (16 atoms): from 10 s (36 k-points) to 85 s (150 k-points, spin-polarised, light settings) on 4 vCPUs, summing to 5.4 min.", "r²SCAN single point, 6 runs (16 atoms, spin-polarised): from 20 s to 67 s (both of those: 150 k-points, light settings) on 16 vCPUs, summing to 3.8 min.", "r²SCAN relaxation (16 atoms, 150 k-points, 5 steps): 12 s on 16 vCPUs (AMD EPYC).", "PBE0 relaxation (16 atoms, 36 k-points, 4 steps): 6.2 min on 16 vCPUs (AMD EPYC).", "Together these used 3.1 vCPU-hours."]}}